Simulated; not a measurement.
{"formula": "Li3NiCoMnO6", "space_group": "C2", "property": "the optical frequencies, with the atoms that move in each", "method": {"name": "lattice dynamics at Γ, starting from the crystal as relaxed in r²SCANh", "program": "our DFT code", "run_in": "r²SCANh", "as_run": ["Our DFT code calculated the vibrations at Γ from displacements in r²SCANh, for the relaxed crystal, in its magnetic order. The force constants come from a coarser k-mesh than usual, on which soft polar vibrations come out too soft."], "in_general": "The harmonic frequencies at the zone centre of the primitive cell are calculated in the ground state's own method and magnetic order, for a metal or an insulator. They leave out the longitudinal shift, anharmonicity and the rest of the zone, so they can't show that a crystal is stable. Against 15 or more crystals' measurements, r²SCAN's and HSE06's highest frequency was typically 2 or 3% off, more if soft. Our DFT code gives the force constants, or VASP the forces on displaced atoms, from which our own scripts take them. The scripts impose the crystal's symmetry and the acoustic sum rule, and find the modes.", "caveats": ["The real crystal has Ni, Co and Mn mixed on one site. This is an ordered model of it."]}, "notes": ["Our DFT code calculated the vibrations at Γ from displacements in r²SCANh, for the relaxed crystal, in its magnetic order. The force constants come from a coarser k-mesh than usual, on which soft polar vibrations come out too soft."], "values": {"lowest_optical_vibration_at_Γ_in_cm⁻¹": 193, "highest_vibration_at_Γ_without_the_longitudinal_shift_in_cm⁻¹": 631}, "structure": {"cell": {"a": 4.939, "b": 8.529, "c": 4.995, "beta": 109.4}, "sites": [["Li", "2a", 0, 0, 0], ["Li", "2a", 0, 0.3324, 0], ["Li", "2a", 0, 0.6703, 0], ["Ni", "2b", 0, 0.1668, 0.5], ["Co", "2b", 0, 0.8333, 0.5], ["Mn", "2b", 0, 0.4996, 0.5], ["O", "4c", 0.222, 0.665, 0.7254], ["O", "4c", 0.2469, 0.4909, 0.2784], ["O", "4c", 0.2497, 0.3441, 0.7239]], "relaxed_in": "r²SCANh", "starting_structure": "a calculated one from the Materials Project"}, "notes_on_the_results": {"notes": ["Optical vibrations at Γ in cm⁻¹, each with the element that has the largest share of its kinetic energy: 193 (56% Ni), 215 (81% Li), 235 (92% Li), 265 (35% Li), 283 (66% Ni), 292 (64% Ni), 323 (67% Li), 334 (43% Li), 348 (50% Li), 353 (70% Li), 359 (74% Li), 386 (58% Li), 391 (51% Li), 410 (57% O), 414 (61% O), 422 (69% O), 426 (60% Li), 450 (47% Li), 458 (79% O), 458 (88% O), 476 (87% O), 496 (80% O), 499 (71% O), 507 (87% O), 511 (78% O), 527 (93% O), 540 (95% O), 544 (98% O), 554 (80% O), 558 (84% O), 574 (99% O), 600 (44% O), 631 (100% O). In a polar crystal these are the transverse frequencies.", "Each element's frequency in cm⁻¹, if one of its atoms moved in every primitive cell, all in step, with the other atoms held, as a root mean square over sites and directions: Li 355, Ni 266, Co 367, Mn 370 and O 485. The root mean square of all the frequencies at Γ, with the three acoustic ones as zero, is 422 cm⁻¹."]}, "run_times": {"this_calculation": ["Our DFT code, r²SCANh finite-difference Γ-point phonons with their ground state (24 atoms, 18 k-points, spin-polarised): 10 h on 16 vCPUs (Intel Xeon)."]}}